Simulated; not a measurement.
{"material": "amorphous SiO₂/largely crystalline HfO₂ with an oxide layer of 75% Zr and 25% Dy", "family": "dipole layers between amorphous silica and largely crystalline hafnia", "design": {"dopant": "Dy", "codopant": "Zr", "share": 75}, "added_cations_1e14_per_cm2": {"Dy": 1.81, "Zr": 5.44}, "method": "Learned potentials made this structure. NEP89 quenched the two films, and PET-MAD relaxed them, and then, with every mass set to 25 u, melted the middle of the stack at 5000 K, held it at 3200 K for 4.5 ps, cooled it to 1400 K in 9 ps and then to 100 K, and relaxed it. r²SCAN in our DFT code at 500 eV (PAW, Γ point, dipole correction) then relaxed it for up to 12 steps, towards 0.12 eV/Å. Atoms tagged 0 stayed where the potentials put them, and those tagged 2 moved as one body. The undoped stacks' and crystalline oxides' values were calculated beforehand in our DFT code, with the same PAW files. A threshold shift is the vacuum step of a blank, which is the same stack with a layer of HfO₂, less this stack's. The learned potential is poor for open 4f shells, so it melted Y in place of Dy, and only the DFT relaxation tells the two apart. There Dy is trivalent, with its 4f electrons held in the core, so their levels are left out of the gap.", "check_against_measurements": "This method missed its check: for six elements, differences between mean shifts were 0.32 V off, where 0.25 was allowed and predicting no change gives 0.44. That supports a large change's direction, and not its size. The other quantities are unchecked. Measured with Dy alone, in other stacks: about −0.25 V from a 1 nm cap, of which an unknown share reached the interface (Van Elshocht et al., Journal of Vacuum Science and Technology B 27, 209, 2009). No measured shift was compared for Zr.", "limits": "There is no silicon channel, gate metal or fixed charge, and the layer was put at the interface by hand. The potentials have no explicit long-range electrostatics. PET-MAD's energies favour large dipoles more than r²SCAN's do, so it probably exaggerates differences between layers. The slab's free faces can set its gap. The melt's height is fixed by an assumed volume for each oxide, which the added thickness mostly repeats.", "note": "This is one small glass. Its step scatters from glass to glass by 0.6 to 1.2 V, depending on the layer, so only the mean of many is a prediction. A state's shares are as our DFT code divides it among the atoms, and another division would give other shares.", "caution": "Some of these results are doubtful; see the notes after them.", "zero_of_the_shifts": "The blank only adds HfO₂ to HfO₂, which should shift nothing, yet its vacuum step lies 0.26 ± 0.05 V from that of the stack with no layer, for an unknown cause. So the zero of these shifts is unsure by about that much, and those from the blank were mostly more negative than the measured ones. This layer's mean shift is negative from the blank and positive from the stack with no layer, so the calculation doesn't show which way it moves a threshold.", "threshold_shift_of_all_cells_V": {"mean": -0.199, "standard_error": 0.063, "cells": 128, "mean_from_the_stack_with_no_layer": 0.065}, "r2SCAN": {"vacuum_step_hafnia_less_silica_eV": -1.384, "slab_gap_eV": 3.994, "highest_filled_state_shares": {"Si": 0.0, "O": 0.95, "Hf": 0.04, "Zr": 0.0, "Dy": 0.0}, "lowest_empty_state_shares": {"Si": 0.01, "O": 0.36, "Hf": 0.1, "Zr": 0.5, "Dy": 0.03}, "threshold_shift_V": 0.118, "largest_force_left_eV_per_angstrom": 0.097, "dopants": {"Dy": {"effective_coordination_number": 5.53, "oxygen_bond_angstrom": 2.297, "share_of_its_oxygens_on_Si": 0.46, "share_of_its_oxygens_on_Hf": 0.62}, "Zr": {"effective_coordination_number": 5.48, "oxygen_bond_angstrom": 2.114, "share_of_its_oxygens_on_Si": 0.23, "share_of_its_oxygens_on_Hf": 0.8}}, "Si_O_Si_bridges": 41, "oxygens_on_one_Si": 14, "O_O_bonds": 0}, "structure_from_the_learned_potentials": {"cell_angstrom": [10.5, 10.5, 29.0], "elements": "Si O Si O O O O O O Si O O Si O O O Si O O O Si O O O Si O O O O O Si O Si Si Si Si Si Si O O O O O Si Si O O O Si O O Si O Si Si O O Si O Si O O O O Si O O O O O Si O O O O Hf O O O O Hf O O Hf O Hf Hf O O O O O Hf O Hf O Hf O Hf Hf Hf O Hf O Hf O Hf O Hf O O Hf O O Hf O Hf O O O O O O Hf Hf Hf Hf O O O O Hf O O O O O O O O O Hf O O O O Zr O O O O O O Zr O O O O O O Zr O Dy Dy Zr Zr Zr", "tags": "11010110011110111000000011111010111100011100100100101001100110111001000112222112122212121111211211121212221122211211221112111221122222221111221211111111111111111111111", "positions_angstrom": [[8.342, 6.408, 12.057], [2.278, 8.308, 18.82], [9.562, 9.841, 6.439], [0.04, 0.58, 10.204], [8.583, 8.67, 5.831], [9.937, 6.078, 12.244], [5.305, 5.196, 11.602], [3.155, 3.699, 7.994], [9.185, 4.072, 5.734], [4.091, 6.22, 11.244], [2.608, 0.714, 9.772], [1.55, 1.604, 12.095], [7.826, 8.099, 9.648], [2.905, 9.26, 7.726], [4.227, 9.304, 9.813], [7.839, 2.1, 10.414], [2.755, 9.662, 9.298], [1.441, 1.63, 7.429], [7.373, 2.01, 5.913], [2.531, 6.176, 7.444], [7.741, 3.559, 6.365], [5.068, 5.57, 7.723], [2.299, 7.861, 5.503], [6.284, 1.317, 8.185], [1.365, 1.475, 10.49], [1.276, 2.909, 9.736], [9.299, 8.78, 9.679], [7.348, 0.078, 13.513], [7.63, 5.156, 12.816], [8.574, 0.166, 7.456], [5.545, 7.647, 15.629], [7.752, 3.458, 8.02], [5.236, 9.058, 11.02], [6.951, 2.508, 9.143], [5.212, 3.575, 11.35], [5.736, 10.189, 13.74], [7.122, 0.737, 6.928], [2.515, 6.272, 5.826], [0.587, 4.054, 7.449], [10.4, 6.816, 17.511], [5.576, 8.721, 14.418], [3.521, 5.826, 9.793], [2.121, 0.061, 5.525], [1.067, 1.28, 5.86], [0.991, 2.334, 13.433], [4.037, 5.784, 5.349], [10.129, 0.573, 5.526], [1.472, 8.898, 9.996], [3.575, 5.255, 8.278], [0.416, 9.106, 6.95], [6.052, 2.99, 12.604], [7.108, 8.424, 6.53], [3.625, 3.333, 11.723], [5.492, 5.781, 6.163], [1.964, 9.177, 6.4], [6.742, 9.019, 10.445], [4.708, 7.634, 11.593], [1.657, 3.068, 8.166], [7.347, 8.009, 8.089], [3.064, 4.336, 12.873], [7.93, 6.682, 10.478], [6.373, 9.893, 6.37], [9.543, 0.019, 17.628], [2.889, 5.867, 12.322], [0.006, 9.471, 10.503], [0.985, 2.749, 5.151], [1.237, 5.369, 5.278], [5.608, 3.215, 9.842], [6.233, 7.219, 5.897], [6.572, 4.59, 5.837], [0.334, 4.105, 5.848], [5.774, 8.513, 17.027], [4.273, 6.828, 20.216], [2.369, 8.162, 22.028], [0.606, 3.229, 23.843], [4.118, 7.049, 22.315], [5.864, 5.642, 21.829], [1.144, 4.465, 18.88], [3.9, 1.597, 20.139], [7.622, 0.422, 23.78], [5.814, 1.005, 19.431], [4.114, 3.233, 23.842], [0.612, 0.42, 23.786], [4.112, 1.798, 22.317], [3.123, 2.992, 17.067], [0.618, 7.046, 22.322], [9.476, 7.609, 19.418], [7.61, 3.232, 23.839], [8.583, 4.592, 17.611], [3.537, 4.279, 19.74], [7.415, 1.446, 17.318], [4.974, 0.736, 17.58], [9.36, 4.382, 23.416], [7.415, 3.206, 15.01], [5.421, 4.823, 19.895], [2.356, 0.385, 21.831], [9.452, 0.664, 19.66], [10.209, 9.357, 19.802], [7.089, 3.375, 17.11], [2.36, 4.381, 23.416], [2.726, 10.014, 19.753], [5.862, 2.913, 22.021], [9.09, 9.203, 13.698], [4.11, 5.673, 23.783], [0.608, 1.795, 22.314], [4.124, 8.481, 23.843], [0.297, 5.748, 13.978], [0.596, 6.784, 20.25], [5.863, 4.383, 23.41], [7.618, 8.482, 23.841], [5.868, 8.165, 22.02], [3.575, 4.858, 16.228], [8.16, 8.84, 15.536], [9.361, 5.642, 21.836], [8.716, 6.998, 16.129], [7.092, 9.846, 19.082], [9.371, 9.634, 23.412], [9.371, 8.163, 22.028], [4.885, 0.702, 14.699], [6.746, 6.502, 15.397], [8.139, 7.91, 17.855], [0.623, 8.478, 23.849], [2.993, 6.031, 17.734], [2.385, 6.113, 19.624], [7.597, 9.964, 17.125], [7.613, 1.798, 22.31], [5.871, 9.631, 23.412], [6.029, 3.161, 18.929], [4.625, 9.57, 19.684], [5.865, 0.389, 21.829], [7.609, 5.674, 23.788], [7.618, 7.048, 22.316], [4.114, 0.422, 23.785], [2.359, 2.91, 22.031], [9.366, 0.388, 21.825], [2.354, 5.637, 21.833], [4.039, 4.356, 14.171], [9.937, 0.189, 14.79], [10.33, 7.611, 14.736], [7.712, 1.58, 20.204], [0.612, 5.67, 23.793], [2.369, 9.631, 23.417], [7.626, 7.273, 20.238], [9.36, 2.916, 22.023], [0.6, 1.733, 20.105], [1.699, 1.798, 14.799], [0.499, 0.718, 16.271], [5.99, 6.006, 18.504], [9.93, 2.595, 13.355], [1.538, 3.956, 13.291], [7.994, 7.746, 12.89], [10.243, 9.342, 12.088], [1.595, 5.391, 15.643], [0.036, 4.531, 17.149], [5.498, 4.298, 16.259], [5.122, 10.128, 12.229], [4.093, 6.908, 15.634], [2.235, 0.753, 18.239], [2.21, 9.932, 16.102], [9.479, 5.205, 15.276], [5.981, 7.951, 19.123], [0.284, 2.573, 17.15], [1.985, 7.736, 16.696], [8.038, 2.058, 12.569], [3.618, 1.001, 16.253], [2.268, 2.724, 19.018], [6.301, 4.523, 14.194]]}, "structure_after_r2SCAN": {"cell_angstrom": [10.5, 10.5, 29.0], "elements": "Si O Si O O O O O O Si O O Si O O O Si O O O Si O O O Si O O O O O Si O Si Si Si Si Si Si O O O O O Si Si O O O Si O O Si O Si Si O O Si O Si O O O O Si O O O O O Si O O O O Hf O O O O Hf O O Hf O Hf Hf O O O O O Hf O Hf O Hf O Hf Hf Hf O Hf O Hf O Hf O Hf O O Hf O O Hf O Hf O O O O O O Hf Hf Hf Hf O O O O Hf O O O O O O O O O Hf O O O O Zr O O O O O O Zr O O O O O O Zr O Dy Dy Zr Zr Zr", "tags": "11010110011110111000000011111010111100011100100100101001100110111001000112222112122212121111211211121212221122211211221112111221122222221111221211111111111111111111111", "positions_angstrom": [[8.551, 6.044, 11.85], [2.273, 8.019, 18.482], [9.562, 9.841, 6.439], [0.164, 0.431, 10.028], [8.583, 8.67, 5.831], [10.138, 5.67, 11.946], [5.245, 5.108, 11.67], [3.155, 3.699, 7.994], [9.185, 4.072, 5.734], [4.02, 6.134, 11.286], [2.764, 0.62, 9.729], [1.671, 1.33, 11.993], [7.932, 7.935, 9.599], [2.905, 9.26, 7.726], [4.37, 9.12, 9.687], [7.868, 2.078, 10.349], [2.881, 9.567, 9.288], [1.441, 1.63, 7.429], [7.373, 2.01, 5.913], [2.531, 6.176, 7.444], [7.741, 3.559, 6.365], [5.068, 5.57, 7.723], [2.299, 7.861, 5.503], [6.284, 1.317, 8.185], [1.467, 1.333, 10.391], [1.316, 2.811, 9.732], [9.391, 8.643, 9.555], [7.478, -0.049, 13.264], [7.772, 4.742, 12.454], [8.574, 0.166, 7.456], [5.61, 7.423, 15.295], [7.752, 3.458, 8.02], [5.297, 8.881, 10.955], [6.97, 2.505, 9.109], [5.183, 3.492, 11.226], [5.872, 10.08, 13.521], [7.122, 0.737, 6.928], [2.515, 6.272, 5.826], [0.587, 4.054, 7.449], [10.453, 6.467, 17.197], [5.723, 8.588, 14.158], [3.516, 5.779, 9.808], [2.121, 0.061, 5.525], [1.067, 1.28, 5.86], [1.093, 2.01, 13.338], [4.037, 5.784, 5.349], [10.129, 0.573, 5.526], [1.617, 8.766, 9.962], [3.575, 5.255, 8.278], [0.416, 9.106, 6.95], [5.956, 2.807, 12.447], [7.108, 8.424, 6.53], [3.579, 3.244, 11.456], [5.492, 5.781, 6.163], [1.964, 9.177, 6.4], [6.841, 8.716, 10.533], [4.607, 7.561, 11.628], [1.657, 3.068, 8.166], [7.347, 8.009, 8.089], [3.027, 4.092, 12.715], [8.102, 6.474, 10.316], [6.373, 9.893, 6.37], [9.581, -0.23, 17.349], [2.79, 5.689, 12.319], [0.121, 9.33, 10.353], [0.985, 2.749, 5.151], [1.237, 5.369, 5.278], [5.647, 3.292, 9.723], [6.233, 7.219, 5.897], [6.572, 4.59, 5.837], [0.334, 4.105, 5.848], [5.826, 8.215, 16.725], [4.327, 6.504, 19.882], [2.4, 7.809, 21.684], [0.637, 2.876, 23.5], [4.149, 6.696, 21.971], [5.895, 5.289, 21.486], [1.231, 4.223, 18.503], [3.914, 1.264, 19.809], [7.653, 0.069, 23.436], [5.822, 0.664, 19.162], [4.145, 2.88, 23.498], [0.644, 0.067, 23.442], [4.143, 1.445, 21.973], [3.275, 2.702, 16.814], [0.649, 6.693, 21.978], [9.511, 7.245, 19.062], [7.641, 2.879, 23.496], [8.66, 4.232, 17.229], [3.584, 3.967, 19.383], [7.514, 1.155, 16.7], [5.092, 0.41, 17.305], [9.392, 4.028, 23.073], [7.47, 3.072, 14.629], [5.47, 4.47, 19.544], [2.388, 0.032, 21.488], [9.475, 0.317, 19.358], [10.206, 8.996, 19.452], [7.143, 3.065, 16.74], [2.391, 4.028, 23.073], [2.756, 9.694, 19.415], [5.893, 2.56, 21.678], [9.12, 9.094, 13.436], [4.142, 5.32, 23.439], [0.639, 1.442, 21.971], [4.155, 8.128, 23.5], [0.518, 5.634, 13.697], [0.637, 6.454, 19.918], [5.894, 4.03, 23.067], [7.649, 8.129, 23.497], [5.9, 7.812, 21.676], [3.654, 4.56, 16.003], [8.257, 8.605, 15.24], [9.392, 5.288, 21.492], [8.841, 6.759, 15.754], [7.136, 9.544, 18.754], [9.402, 9.281, 23.069], [9.403, 7.81, 21.684], [5.064, 0.591, 14.485], [6.817, 6.295, 15.031], [8.2, 7.581, 17.499], [0.654, 8.125, 23.505], [3.128, 5.83, 17.416], [2.434, 5.832, 19.276], [7.627, 9.694, 16.811], [7.644, 1.444, 21.967], [5.902, 9.278, 23.068], [6.095, 2.821, 18.56], [4.646, 9.225, 19.364], [5.896, 0.036, 21.486], [7.64, 5.321, 23.445], [7.649, 6.696, 21.972], [4.146, 0.069, 23.441], [2.39, 2.556, 21.688], [9.398, 0.035, 21.481], [2.385, 5.284, 21.49], [4.039, 4.064, 13.967], [10.211, -0.26, 14.617], [10.602, 7.401, 14.565], [7.74, 1.264, 19.862], [0.643, 5.317, 23.45], [2.4, 9.278, 23.073], [7.657, 6.937, 19.895], [9.391, 2.563, 21.679], [0.637, 1.389, 19.779], [1.883, 1.507, 14.662], [0.656, 0.397, 16.119], [6.029, 5.67, 18.171], [10.026, 2.123, 13.352], [1.537, 3.646, 13.132], [8.331, 7.31, 12.848], [10.356, 9.159, 11.917], [1.708, 5.101, 15.384], [0.102, 4.254, 16.778], [5.593, 4.093, 15.938], [5.19, 10.056, 12.048], [4.177, 6.661, 15.238], [2.268, 0.448, 17.9], [2.394, 9.618, 15.816], [9.626, 4.994, 14.898], [6.022, 7.617, 18.788], [0.47, 2.296, 16.935], [2.051, 7.448, 16.309], [8.096, 2.17, 12.487], [3.717, 0.715, 15.97], [2.262, 2.438, 18.674], [6.284, 4.406, 13.924]]}, "notes_on_the_results": {"known_limit": "Where our DFT code holds a lanthanide's 4f shell in the core, it uses pslibrary's PAW files with an added f projector. That projector was set by agreement with VASP, so a repeat in VASP isn't wholly independent. "}, "run_times": ["melt and quench of 2 cells with the learned potential PET-MAD, 64 runs (167 atoms): 2,020 to 5,222 s each on 4 vCPUs (AMD EPYC, Intel Xeon).", "r²SCAN relaxation in our DFT code, 128 runs (167 atoms): 122 to 805 s each on 16 vCPUs (AMD EPYC, Intel Xeon).", "HSE06 single point in our DFT code, 4 runs (167 atoms): 458 to 646 s each on 16 vCPUs (AMD EPYC)."]}